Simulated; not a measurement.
{"formula": "CuSn2Sb3", "space_group": "Cc", "property": "band gap", "method": {"name": "HSE06, without phonons or spin–orbit coupling, but for the values that name the coupling", "program": "dft", "known_error": "In our tests HSE06 closed several narrow gaps, of up to 0.3 eV, and an optical one of 0.75 eV. A zero can also be false where the real crystal has a lower symmetry."}, "structure": {"cell": {"a": 7.728, "b": 13.352, "c": 7.716, "beta": 109.68}, "sites": [["Cu", "4a", 0, 0.0805, 0], ["Sn", "4a", 0.0046, 0.2453, 0.5131], ["Sn", "4a", 0.023, 0.4178, 0.0136], ["Sb", "4a", 0.3488, 0.0826, 0.1227], ["Sb", "4a", 0.3939, 0.2642, 0.6215], ["Sb", "4a", 0.4093, 0.4332, 0.1558]], "relaxed_in": "r²SCAN+rVV10", "starting_structure": "a calculated one from the Alexandria database"}, "values": {"band_gap_eV": 0.0, "band_gap_with_spin_orbit_eV": 0.0}, "ground_state": {"method": "r²SCAN+rVV10", "program": "dft", "energy_above_hull_meV_per_atom": 39, "band_gap_eV": 0.0, "band_gap_with_spin_orbit_eV": 0.0, "magnetic_order": "none"}, "notes_on_the_results": {"notes": ["The bands touch, cross or nearly do, so any gap is under 0.05 eV.", "The band edges aren't followed once the gap has closed, so how far the bands overlap or have crossed is unknown.", "When HSE06 is made self-consistent with spin–orbit coupling, any gap is still under 0.05 eV."]}, "run_times": {"this_property": ["HSE06 single point with band energies (12 atoms, 36 k-points, bands at 4 k-points): 46 s on 16 vCPUs (AMD EPYC).", "HSE06+SOC single point with band energies (12 atoms, 36 k-points, bands at 2 k-points): 16 min on 32 vCPUs (AMD EPYC).", "Together these used 8.8 vCPU-hours."]}}